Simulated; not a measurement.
{"formula": "FeRu5Al4", "space_group": "P4/mmm", "property": "Mössbauer parameters", "of": {"nucleus": "99Ru"}, "method": {"name": "r²SCAN", "program": "dft", "known_error": "In our tests its isomer shifts missed 11 measured ones by 0.06 mm/s on average, of a range of 1.9."}, "notes": ["The parameters are for atoms at rest. Velocities are for the γ ray of 89.4 keV. The coupling is eQVzz, for the excited level's tabulated quadrupole moment Q of +231 mb (Stone, IAEA, INDC(NDS)-0833, 2021). A site's number counts its element's sites in the structure's order.", "The hyperfine field rests on the calculated magnetic order, leaves out its orbital and dipolar parts, which can be as large, and isn't given as a value. In our tests on two oxides, with parallel spins, it was 0.9 and 2.9 times the measured one.", "The isomer shift is against Ru metal, from the density at the nucleus by a straight line that is fitted to the measured shifts of 11 sites. Four of those are complex ions, which we calculated in salts of our own choice. We haven't compared this nucleus's calculated couplings with measured ones.", "The gradients are those of the magnetic state, whose order, uneven filling of the orbitals or slight distortion can give a site a gradient or an asymmetry that the structure's symmetry forbids.", "The remaining notes are on the crystal's structure and ground state.", "r²SCAN puts the magnetic metals Cr, Fe and Co too low in energy beside many of their compounds, so one that has been made can seem unstable, most of all where that element is among its competing phases.", "r²SCAN can give a metal moments that are too large, or that the real one lacks, and can choose the wrong order."], "structure": {"cell": {"a": 2.973, "c": 14.917}, "sites": [["Fe", "1a", 0, 0, 0], ["Ru", "1d", 0.5, 0.5, 0.5], ["Ru", "2h", 0.5, 0.5, 0.0976], ["Ru", "2h", 0.5, 0.5, 0.2994], ["Al", "2g", 0, 0, 0.2014], ["Al", "2g", 0, 0, 0.4]], "relaxed_in": "r²SCAN", "starting_structure": "a calculated one from the Alexandria database"}, "values": {"sites": {"Ru1": {"isomer_shift_mm_per_s": -0.37, "quadrupole_coupling_mm_per_s": -0.02, "Vzz_1e21_V_per_m2": -0.22, "asymmetry": 0.33, "Vzz_axis": "along c", "contact_hyperfine_field_T": null}, "Ru2": {"isomer_shift_mm_per_s": -0.26, "quadrupole_coupling_mm_per_s": -0.18, "Vzz_1e21_V_per_m2": -2.34, "asymmetry": 0.38, "Vzz_axis": "at 39° to its shortest bond (to Fe)", "contact_hyperfine_field_T": null}, "Ru3": {"isomer_shift_mm_per_s": -0.39, "quadrupole_coupling_mm_per_s": 0.05, "Vzz_1e21_V_per_m2": 0.61, "asymmetry": 0.12, "Vzz_axis": "along c", "contact_hyperfine_field_T": null}}, "mean_isomer_shift_mm_per_s": -0.33}, "ground_state": {"method": "r²SCAN", "program": "dft", "energy_above_hull_meV_per_atom": 25, "magnetic_order": "antiferromagnetic"}, "notes_on_the_results": {"notes": ["At Ru1 the calculation gives a contact hyperfine field of size 0.3 T.", "At Ru2 the calculation gives a contact hyperfine field of size 10.9 T.", "At Ru3 the calculation gives a contact hyperfine field of size 2.0 T.", "By Löwdin's projections, Ru1's d orbitals hold 7.61 electrons, and dxy + dx²−y² − (dxz + dyz)/2 − dz² is −0.01, with z along the axis of Vzz; Ru2's d orbitals hold 7.51 electrons, and dxy + dx²−y² − (dxz + dyz)/2 − dz² is −0.05, with z along the axis of Vzz; Ru3's d orbitals hold 7.62 electrons, and dxy + dx²−y² − (dxz + dyz)/2 − dz² is 0.00, with z along the axis of Vzz. These counts move charge from anions to cations, so they compare only between sites with like neighbours, and to about 0.03 electron. A positive imbalance makes Vzz more positive, but uneven p orbitals, which aren't counted, often outweigh it."]}, "run_times": {"this_property": ["r²SCAN single point with electric field gradients, 2 runs (40 atoms, spin-polarised): 57 s (112 k-points) and 92 s (198 k-points) on 16 vCPUs (AMD EPYC).", "r²SCAN single point (40 atoms, 180 k-points, spin-polarised): 78 s on 16 vCPUs (AMD EPYC).", "Together these used 61 vCPU-minutes."]}}